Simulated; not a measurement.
{"formula": "Sr2CaPd6Pt3", "space_group": "R-3m", "property": "electric field gradients and quadrupole couplings", "method": {"name": "r²SCAN", "program": "our DFT code", "known_error": "These runs use's own PAW data, which differ from the ground state's."}, "notes": ["The gradients are for atoms at rest. Vzz is the tensor's principal value of largest size. A coupling is the size of eQVzz/h, for the isotope's tabulated quadrupole moment Q (Stone, IAEA, INDC(NDS)-0833, 2021). A site's number counts its element's sites in the structure's order.", "Spin–orbit coupling is left out, which can move the gradients at and beside Pt. In our tests it moved some heavy elements' by next to nothing, and Bi's in Bi₂Se₃ by over half."], "caution": "Some of these results are doubtful; see the notes after them.", "values": {"sites": {"Sr": {"Vzz_1e21_V_per_m2": 1.13, "asymmetry": 0.0, "isotope": "87Sr", "quadrupole_coupling_size_MHz": 8.31, "highest_NQR_line_MHz": 1.38}, "Ca": {"Vzz_1e21_V_per_m2": 3.98, "asymmetry": 0.0, "isotope": "43Ca", "quadrupole_coupling_size_MHz": 3.93, "highest_NQR_line_MHz": 0.841}, "Pd": {"Vzz_1e21_V_per_m2": -6.52, "asymmetry": 0.19, "isotope": "105Pd", "quadrupole_coupling_size_MHz": 104, "highest_NQR_line_MHz": 31.0}, "Pt1": {"Vzz_1e21_V_per_m2": -26.6, "asymmetry": 0.0, "Vzz_axis": "along c"}, "Pt2": {"Vzz_1e21_V_per_m2": -6.13, "asymmetry": 0.0, "Vzz_axis": "along c"}}}, "structure": {"cell": {"a": 5.437, "c": 26.725}, "sites": [["Sr", "6c", 0, 0, 0.1395], ["Ca", "3a", 0, 0, 0], ["Pd", "18h", 0.1661, 0.8339, 0.2511], ["Pt", "3b", 0, 0, 0.5], ["Pt", "6c", 0, 0, 0.3322]], "relaxed_in": "r²SCAN", "starting_structure": "a calculated one from the Open Quantum Materials Database"}, "ground_state": {"method": "r²SCAN", "program": "our DFT code", "energy_above_hull_meV_per_atom": 88, "magnetic_order": "none"}, "notes_on_the_results": {"notes": ["By Löwdin's projections in our DFT code, Pt1's d orbitals hold 9.05 electrons, and dxy + dx²−y² − (dxz + dyz)/2 − dz² is +0.16, with z along the axis of Vzz; Pt2's d orbitals hold 9.11 electrons, and dxy + dx²−y² − (dxz + dyz)/2 − dz² is +0.22, with z along the axis of Vzz. These counts move charge from anions to cations, so they compare only between sites with like neighbours, and to about 0.03 electron. A positive imbalance makes Vzz more positive, but uneven p orbitals, which aren't counted, often outweigh it.", "The gradient at Pd, Pt1 and Pt2 is what is left of large parts that cancel. In our repeats of gradients over 0.3 × 10²¹ V/m² that passed our other checks, our DFT code's and VASP's sizes differed by over a quarter at 3 of 36 sites of Pd.", "At Sr, Ca and Pd, a coarser mesh of k-points may change the gradient by up to a quarter, or by 0.04 × 10²¹ V/m² where it is small.", "We haven't compared a gradient at Pt1 and Pt2 with measurement, so the known error doesn't cover it."]}, "run_times": {"this_property": ["Our DFT code, r²SCAN single point with electric field gradients (12 atoms, 864 k-points): 72 s on 4 vCPUs (Intel Xeon).", "Our DFT code, r²SCAN single point with electric field gradients on a coarser k-mesh as a check (12 atoms, 500 k-points): 60 s on 4 vCPUs (Intel Xeon).", "Our DFT code, r²SCAN single point (12 atoms, 500 k-points): 70 s on 4 vCPUs (Intel Xeon).", "Together these used 13 vCPU-minutes."]}}